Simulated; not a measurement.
{"formula": "Ba2BiFeO6", "space_group": "Fm-3m", "property": "phonon spectrum", "method": {"name": "harmonic phonons by finite displacements in r²SCAN+U", "program": "The DFT code for the forces and phonopy 4.13 for the dynamical matrices, with our own scripts for the force constants, their interpolation and the sums", "known_error": "In our tests of r²SCAN on magnetic insulators, mostly with a U, the highest optical frequency at Γ, without any longitudinal shift, was typically 1% from the measured one and at worst 35% (17 crystals), and the entropy, which lacks the spins' part, up to 22% too low (4). Those tests had phonopy's usual interpolation, and not this one, which hasn't been tested against measurement. It's least sure for the softest sound waves, which it can make too stiff or too soft, and so for the displacements, above all in layers, chains or molecules."}, "notes": ["The force constants are from frozen waves at 4 distinct wavevectors, on a superlattice that is at least 11 Å across.", "Its magnetic state has less symmetry than its space group, as has any distortion that comes with it, which can split modes, and where it makes two kinds of one named point, the softer is listed.", "The sums over the modes are given whether or not the crystal survives to each temperature, and leave out anharmonicity, thermal expansion and the spins' part.", "An instability between the calculated wavevectors could be missed, as could a weak one to a uniform strain.", "The Debye temperature is that of a Debye spectrum with the same mean frequency, and can lie far from the usual one, which rests on the sound waves.", "The vibrations are calculated without spin–orbit coupling, which can shift them with such heavy atoms.", "The remaining notes are on the crystal's structure and ground state.", "In our tests on oxides, the gap in r²SCAN with a U missed measured ones by 0.5 eV on average, and was about as often too wide as too narrow.", "r²SCAN+U can choose the wrong magnetic order, or give one to a crystal that really has none."], "caution": "Some of these results are doubtful; see the notes after them.", "structure": {"cell": {"a": 8.266}, "sites": [["Ba", "8c", 0.25, 0.25, 0.25], ["Bi", "4a", 0, 0, 0], ["Fe", "4b", 0.5, 0.5, 0.5], ["O", "24e", 0.2554, 0, 0]], "relaxed_in": "r²SCAN+U (U = 2.5 eV on Fe)", "starting_structure": "a calculated one from the Alexandria database"}, "values": {"has_imaginary_modes": false, "highest_frequency_cm-1": 651, "optical_frequencies_at_gamma_cm-1": [82, 84, 84, 115, 115, 115, 125, 125, 125, 217, 217, 220, 225, 225, 225, 262, 262, 267, 333, 333, 336, 404, 419, 502, 502, 509, 619], "frequencies_at_zone_boundary_cm-1": {"L": [80, 81, 95, 96, 98, 101, 138, 138, 165, 172, 172, 174, 174, 220, 220, 225, 232, 237, 293, 294, 297, 298, 373, 384, 466, 473, 475, 478, 591, 638], "X": [90, 92, 92, 93, 93, 118, 122, 122, 136, 137, 207, 207, 208, 238, 238, 249, 249, 252, 265, 265, 306, 306, 387, 391, 410, 504, 504, 512, 560, 651]}, "dispersion_cm-1": {"(ζ, 0, 0)": {"ζ = 0": [0, 0, 0, 82, 84, 84, 115, 115, 115, 125, 125, 125, 217, 217, 220, 225, 225, 225, 262, 262, 267, 333, 333, 336, 404, 419, 502, 502, 509, 619], "ζ = 1/2*": [66, 67, 99, 103, 103, 104, 105, 124, 124, 154, 154, 155, 216, 231, 233, 237, 242, 242, 255, 259, 319, 332, 333, 361, 416, 451, 504, 511, 542, 636], "ζ = 1": [91, 92, 92, 93, 93, 119, 122, 123, 135, 136, 202, 210, 210, 240, 240, 246, 247, 257, 266, 268, 304, 306, 384, 392, 420, 505, 506, 511, 563, 648]}, "(ζ, ζ, 0)": {"ζ = 0": [0, 0, 0, 82, 84, 84, 115, 115, 115, 125, 125, 125, 217, 217, 220, 225, 225, 225, 262, 262, 267, 333, 333, 336, 404, 419, 502, 502, 509, 619], "ζ = 1/2*": [72, 83, 94, 102, 103, 111, 125, 140, 153, 155, 169, 173, 202, 215, 222, 243, 253, 254, 260, 275, 313, 314, 358, 380, 450, 460, 481, 511, 570, 640], "ζ = 1": [90, 92, 92, 93, 93, 118, 122, 122, 136, 137, 207, 207, 208, 238, 238, 249, 249, 252, 265, 265, 306, 306, 387, 391, 410, 504, 504, 512, 560, 651]}, "(ζ, ζ, ζ)": {"ζ = 0": [0, 0, 0, 82, 84, 84, 115, 115, 115, 125, 125, 125, 217, 217, 220, 225, 225, 225, 262, 262, 267, 333, 333, 336, 404, 419, 502, 502, 509, 619], "ζ = 1/4*": [54, 54, 94, 104, 107, 108, 117, 127, 127, 132, 137, 137, 211, 224, 229, 241, 245, 250, 250, 252, 307, 327, 328, 364, 424, 436, 498, 503, 541, 634], "ζ = 1/2": [80, 81, 95, 96, 98, 101, 138, 138, 165, 172, 172, 174, 174, 220, 220, 225, 232, 237, 293, 294, 297, 298, 373, 384, 466, 473, 475, 478, 591, 638]}}, "density_of_states": {"bin_width_cm-1": 40, "percent_of_modes": [0, 3, 18, 13, 6, 12, 13, 7, 3, 5, 2, 4, 7, 1, 3, 1, 2]}, "mean_frequency_cm-1": 262, "mean_frequency_by_element_cm-1": {"Ba": 107, "Bi": 164, "Fe": 229, "O": 336}, "debye_temperature_of_the_mean_frequency_K": 503, "widest_gap_cm-1": 28, "branch_groups": [{"branches": 24, "range_cm-1": [0, 392], "kinetic_energy_percent": {"O": 51, "Ba": 25, "Fe": 12, "Bi": 12}}, {"branches": 5, "range_cm-1": [404, 591], "kinetic_energy_percent": {"O": 98}}, {"branches": 1, "range_cm-1": [619, 651], "kinetic_energy_percent": {"O": 98}}], "zero_point_energy_meV_per_atom": 48.7, "vibrational_free_energy_meV_per_atom": {"50 K": 48, "100 K": 46, "200 K": 33, "298 K": 11, "600 K": -96, "1000 K": -296}, "vibrational_entropy_J_per_K_mol_atoms": {"50 K": 1.9, "100 K": 7.2, "200 K": 17.6, "298 K": 25.5, "600 K": 41.5, "1000 K": 53.9}, "isochoric_heat_capacity_J_per_K_mol_atoms": {"50 K": 4.5, "100 K": 11.2, "200 K": 18.4, "298 K": 21.3, "600 K": 23.9, "1000 K": 24.6}, "isochoric_specific_heat_at_298_K_J_per_g_K": 0.336, "mean_on_site_force_constant_N_per_m": {"Ba": 103, "Bi": 437, "Fe": 188, "O": 126}, "rms_displacement_along_one_axis_at_298_K_Å": {"Ba": 0.076, "Bi": 0.051, "Fe": 0.063, "O": 0.094}, "rms_displacement_along_one_axis_at_0_K_Å": {"Ba": 0.035, "Bi": 0.025, "Fe": 0.038, "O": 0.063}}, "ground_state": {"method": "r²SCAN+U", "program": "dft", "energy_above_hull_meV_per_atom": 0, "magnetic_order": "antiferromagnetic"}, "notes_on_the_results": {"notes": ["For the interpolation, each force constant is shared among its pair's periodic images, with weights that fall as the seventh power of their distance, and the shares are then adjusted to meet Born and Huang's conditions of rotational invariance and zero stress. That leaves the modes at the superlattice's own wavevectors as they were calculated.", "No Born charges could be had, so the LO–TO splitting is left out near Γ, and the top of each band of modes may be too low. So may the highest frequency, and any gap between the bands may be too wide or not be real.", "The zone's boundary is listed only where a wave doubles the cell. The softest mode there has 63% of its kinetic energy on Ba and 28% on Bi, and moves the atoms mostly across the wavevector. Ba moves furthest.", "The forces are those of its calculated antiferromagnetic order at 0 K.", "The dispersion's lines are in the reciprocal axes of the conventional cell, and run from Γ up to the wave that doubles the primitive cell. A point with * is interpolated, which is least sure for the lowest branches, and can make a real mode imaginary, or an imaginary one real. The moments make some equivalent directions unlike. Each line is only one of those, and its indices don't say which. Without the LO–TO splitting, its longitudinal modes may be too low at ζ = 0, and any interpolated point is less sure.", "The remaining notes are on the crystal's structure and ground state.", "In its magnetic order, a distortion strains the crystal by up to 0.2%, which is averaged out in the structure that is given."]}, "run_times": {"this_property": ["r²SCAN+U single point, 30 runs (spin-polarised): from 22 s (20 atoms, 256 k-points) to 1.9 min (40 atoms, 128 k-points) on 16 vCPUs (AMD EPYC), summing to 37 min.", "PBEsol+U single point, 4 runs (20 atoms, 36 k-points, spin-polarised): from 10 s (light settings) to 15 s on 4 vCPUs (AMD EPYC), summing to 46 s.", "PBEsol+U single point (20 atoms, 300 k-points, spin-polarised): 12 s on 16 vCPUs (AMD EPYC).", "PBEsol+U search for the lowest filling of the orbitals, 2 runs (20 atoms, 8 k-points, spin-polarised, light settings): 6 s each on 4 vCPUs (AMD EPYC).", "PBEsol+U relaxation (20 atoms, 150 k-points, spin-polarised, 5 steps): 22 s on 16 vCPUs (AMD EPYC).", "PBEsol+U single point with band energies, 4 runs (20 atoms, 300 k-points, spin-polarised): from 13 s (bands at 10 k-points) to 32 s (bands at 271 k-points) on 16 vCPUs (AMD EPYC), summing to 87 s.", "phonopy, phonon spectrum and thermal properties from given force constants (10 atoms): 2 s on 4 vCPUs (Intel Xeon).", "phonopy, phonon spectrum and thermal properties from given force constants (10 atoms): 3 s on 1 vCPU (Intel Xeon).", "phonopy, phonon density of states from given force constants (10 atoms): 1 s on 1 vCPU (Intel Xeon).", "phonopy, phonon dispersion from given force constants (10 atoms): 1 s on 1 vCPU (Intel Xeon).", "Together these used 11 vCPU-hours."]}}